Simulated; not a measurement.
{"formula": "VSbF2", "space_group": "C2/m", "property": "relaxed structure and formation energy", "method": {"name": "r²SCAN+U+rVV10 (U = 1 eV on V)", "program": "dft", "known_error": "On oxides and halides with a U in our tests, it missed measured formation enthalpies by 0.03 eV per atom and volumes by 2% on average; but in 131 F-rich crystals, r²SCAN+rVV10, mostly without a U, made every volume smaller than the measured one, by 6% on average. Its competing phases and elements may have used any of our builds. Put on one zero, their energies agreed within 0.13 meV per atom in nine of ten, but about one magnetic run in fifty ended in another state."}, "notes": ["A learned potential took the relaxation's first steps, and DFT finished it. No distortion of lower symmetry was looked for, except any that an order of spins or orbitals brings, so the crystal may be unstable against one.", "The values with spin–orbit coupling rest on a further run, with no atom moved and the spins started along c. All the others leave it out.", "The hull is built from a list of measured and predicted phases of these elements, in the same method. Most of those were relaxed by a learned potential and then loosely by DFT, which in a few left the potential's cell as it was.", "The energies of the metals with a U, and of O₂, F₂ and Cl₂, each have a shift that is fitted to measured formation enthalpies.", "In our tests on fluorides of Cr and Co, the method favoured the metal's higher valence by about 0.2 eV per metal atom, which bears on the energy above the hull.", "The states at the Fermi level are averaged over about 0.1 eV.", "The formation energy is relative to V's fitted energy, rhombohedral Sb and F₂'s fitted energy.", "Our list of phases has no other structure of this formula, so none was compared.", "r²SCAN+U+rVV10 can choose the wrong magnetic order, or give one to a crystal that really has none.", "With a U, an order of the d orbitals can distort a crystal far more than it really does."], "caution": "Some of these results are doubtful; see the notes after them.", "structure": {"cell": {"a": 5.41, "b": 3.229, "c": 8.44, "beta": 91.14}, "sites": [["V", "2a", 0, 0, 0], ["Sb", "2c", 0, 0, 0.5], ["F", "4i", 0.3419, 0, 0.1158]], "relaxed_in": "r²SCAN+U+rVV10 (U = 1 eV on V)", "before_relaxation": {"source": "a calculated one from the Alexandria database", "space_group": "R-3m", "cell": {"a": 3.281, "c": 28.777}, "sites": [["V", "3a", 0, 0, 0], ["Sb", "3b", 0, 0, 0.5], ["F", "6c", 0, 0, 0.3671]]}}, "values": {"formation_energy_eV_per_atom": -1.952, "energy_above_hull_meV_per_atom": 294, "band_gap_eV": 0.0, "states_at_fermi_level_per_eV_per_atom": 0.22, "unenhanced_sommerfeld_coefficient_mJ_per_K2_per_mol_of_atoms": 0.52, "density_g_per_cm3": 4.75, "volume_Å3_per_atom": 18.43, "magnetic_order": "antiferromagnetic", "kind_of_order_is_decided_in_this_method": true, "net_moment_μB_per_formula_unit": 0.0, "formation_energy_with_spin_orbit_eV_per_atom": -1.955, "band_gap_with_spin_orbit_eV": 0.0, "states_at_fermi_level_with_spin_orbit_per_eV_per_atom": 0.23, "dimensions_of_bonding": 2, "is_polar": false, "nearest_neighbours_Å": {"V–F": 2.07, "Sb–Sb": 3.15}, "neighbours": {"V": "6 F (2 at 2.07 and 4 at 2.08 Å) [VF₆ octahedron, angles 78 to 102°]", "Sb": "6 Sb (4 at 3.15 and 2 at 3.23 Å)", "F": "3 V (1 at 2.07 and 2 at 2.08 Å)"}, "shortest_distances_of_other_pairs_Å": {"V–V": 3.15}, "lowest_mixture_of_other_formulas": [{"formula": "VF2", "space_group": "P4_2/mnm", "share_of_atoms": 0.75, "formation_energy_eV_per_atom": -2.994, "structure_is_from": "the Materials Project"}, {"formula": "Sb", "share_of_atoms": 0.25}], "energy_above_that_mixture_meV_per_atom": 294}, "notes_on_the_results": {"notes": ["The crystal's relaxation began in space group R-3m with 4 atoms in the primitive cell, and didn't keep that symmetry.", "Through its 6 F, V shares edges with 6 V. That count leaves out Sb.", "The strongest bonds, judged by their lengths, form layers, and the shortest contact between those is Sb–F at 3.71 Å.", "Occupations of the d shells' natural orbitals, out of 1 for each spin, with U = 1 eV on V: V, majority 0.99 × 2, 0.97, 0.12, 0.11 and minority 0.10 × 2, 0.04, 0.03 × 2.", "The electrons with a U may settle in several states, and this is the lowest that a search found in this cell. The orbitals with a U have less symmetry than the starting structure, and the atoms were free to follow.", "Its electrons could fill whole bands, but these overlap the next by at least 1.72 eV.", "The crystal comes out as a metal with its U, which suits insulators: a U favours moments, and an order of charges or orbitals that would open a gap can be missed."]}, "run_times": {"relaxation_and_ground_state": ["The learned potential PET-OMat, first guess at the structure, which DFT may not use (4 atoms): 9 s on 4 vCPUs (Intel Xeon).", "r²SCAN+U+rVV10 single point, 20 runs: from 5 s (4 atoms, 432 k-points, light settings) to 15 s (4 atoms, 1,600 k-points, spin-polarised, light settings) on 4 vCPUs (AMD EPYC), summing to 3.2 min.", "r²SCAN+U+rVV10 single point, 17 runs (spin-polarised, light settings): from 6 s (8 atoms, 216 k-points) to 43 s (16 atoms, 400 k-points) on 16 vCPUs (AMD EPYC), summing to 3.5 min.", "r²SCAN+U+rVV10 search for the lowest filling of the orbitals, 3 runs (spin-polarised, light settings): from 8 s (4 atoms, 49 k-points) to 22 s (4 atoms, 50 k-points) on 4 vCPUs (AMD EPYC), summing to 40 s.", "r²SCAN+U+rVV10 relaxation, 17 runs (spin-polarised): from 12 s (4 atoms, 675 k-points, 6 steps) to 2.5 min (4 atoms, 2,904 k-points, 17 steps) on 16 vCPUs (AMD EPYC), summing to 13 min.", "r²SCAN+U+rVV10 single point with band energies (8 atoms, 1,728 k-points, bands at 432 k-points, spin-polarised): 38 s on 16 vCPUs (AMD EPYC).", "r²SCAN+U+rVV10 single point with density of states (8 atoms, 120 k-points, 960-point k-mesh for the density of states, spin-polarised): 11 s on 16 vCPUs (AMD EPYC).", "r²SCAN+U+rVV10+SOC single point with density of states (8 atoms, 120 k-points, 960-point k-mesh for the density of states): 99 s on 16 vCPUs (AMD EPYC).", "Together these used 5.3 vCPU-hours."]}}